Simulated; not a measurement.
{"formula": "Sc2RhPdAl4", "space_group": "Amm2", "property": "Bader charges", "method": {"name": "r²SCAN, with Bader's analysis of the density", "program": "our DFT code", "known_error": "In our tests on over 100 crystals, our DFT code's and VASP's mean charges of an element differed by 0.01 e in the median, and by about 0.3 e at most, in perchlorates, where our DFT code's match a calculation with all the electrons."}, "notes": ["Sites are numbered by element in the order of the structure's list, and are given only where an element's atoms differ by 0.05 e or more.", "A Bader charge is not an oxidation state: in a salt it's usually smaller, and in an alloy it also counts how the atoms share the space.", "Our own script averages the atoms' charges, and gives any maximum of the density on a bond between two like atoms of a non-metal or metalloid to those atoms.", "Electrons between the atoms, as in an electride, count as an atom's unless the density has a maximum there."], "values": {"mean_charges_e": {"Sc": 1.57, "Rh": -3.75, "Pd": -3.31, "Al": 0.98}, "charges_of_unlike_sites_e": {"Al1": 1.03, "Al2": 0.93}, "mean_basin_volumes_Å3": {"Sc": 11.7, "Rh": 32.9, "Pd": 31.1, "Al": 12.4}}, "structure": {"cell": {"a": 6.844, "b": 4.164, "c": 9.62}, "sites": [["Sc", "2a", 0, 0, 0], ["Sc", "2b", 0.5, 0, 0.1416], ["Rh", "2a", 0, 0, 0.2773], ["Pd", "2b", 0.5, 0, 0.8602], ["Al", "4c", 0.1962, 0, 0.7118], ["Al", "4c", 0.2993, 0, 0.4273]], "relaxed_in": "r²SCAN", "starting_structure": "a calculated one from the Open Quantum Materials Database"}, "ground_state": {"method": "r²SCAN", "program": "our DFT code", "energy_above_hull_meV_per_atom": 36, "magnetic_order": "none"}, "run_times": {"this_property": ["Our DFT code, r²SCAN single point with Bader charges (8 atoms, 750 k-points): 33 s on 4 vCPUs (AMD EPYC)."]}}